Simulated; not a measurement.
{"formula": "ZnMn3Cr8S16", "space_group": "R3m", "property": "orbital make-up of the electronic states", "method": {"name": "r²SCAN, with Löwdin's projections of the states", "program": "our DFT code", "known_error": "In our tests on 61 crystals, our DFT code and VASP agreed within 0.05 eV on a centre and 1 point on a share nine times in ten, but another choice of orbitals often changes a share by 10 to 60% of itself, and typically moves a centre by 0.1 eV, or by 0.3 for an early metal's d and 0.7 for a metal's p."}, "notes": ["Our DFT code projects the states on free atoms' orbitals, made orthogonal by Löwdin's method, and our own script averages over energy, so counts and shares are approximate.", "A shell's centre is the mean energy of the middle 80% of its filled states, over all its element's atoms, and its marks are the means around their 10% and 90% points. Its count includes its share of the bonds, so a formally empty shell has one too.", "In our tests against measurement (in arXiv:1505.05245 and arXiv:2007.11150), r²SCAN put the d states of Zn and Cd 1.6 to 3.2 eV too high.", "The shares of the highest filled and the lowest empty state are means over any states that are degenerate with them. Those within 0.3 eV can differ, since a flatter band nearby can outweigh that state.", "The rest of the states lies in shells that aren't named, such as most elements' outer s, or in no orbital, as between the atoms. Most metals' empty p shells aren't projected on, so their neighbours' counts and shares take in part of that weight.", "The remaining notes are on the crystal's structure and ground state.", "r²SCAN can choose the wrong magnetic order, or give one to a crystal that really has none."], "caution": "The crystal's structure or ground state is in some doubt; see the notes after the results.", "structure": {"cell": {"a": 7.123, "c": 34.903}, "sites": [["Zn", "3a", 0, 0, 0], ["Mn", "3a", 0, 0, 0.125], ["Mn", "3a", 0, 0, 0.4997], ["Mn", "3a", 0, 0, 0.6249], ["Cr", "3a", 0, 0, 0.3123], ["Cr", "3a", 0, 0, 0.8121], ["Cr", "9b", 0.167, 0.833, 0.8963], ["Cr", "9b", 0.1675, 0.8325, 0.3953], ["S", "3a", 0, 0, 0.1932], ["S", "3a", 0, 0, 0.4315], ["S", "3a", 0, 0, 0.6927], ["S", "3a", 0, 0, 0.9328], ["S", "9b", 0.1518, 0.8482, 0.2692], ["S", "9b", 0.1519, 0.8481, 0.7687], ["S", "9b", 0.1798, 0.8202, 0.0222], ["S", "9b", 0.1816, 0.8184, 0.5228]], "relaxed_in": "r²SCAN", "starting_structure": "a guess, made by putting other elements into another crystal's structure, and relaxing or resizing it with learned potentials"}, "values": {"filled_shells": {"Zn 3d": {"electrons_per_atom": 10.0, "centre_eV": -6.72, "lower_mark_eV": -6.9, "upper_mark_eV": -6.0}, "Mn 3d": {"electrons_per_atom": 5.3, "centre_eV": -2.62, "lower_mark_eV": -4.3, "upper_mark_eV": -0.8}, "Cr 3d": {"electrons_per_atom": 4.7, "centre_eV": -2.13, "lower_mark_eV": -5.3, "upper_mark_eV": -0.8}, "S 3p": {"electrons_per_atom": 4.8, "centre_eV": -3.05, "lower_mark_eV": -5.0, "upper_mark_eV": -0.9}}, "shares_within_0.3_eV_of_the_valence_band_top_percent": {"S 3p": 58, "Cr 3d": 25, "Mn 3d": 13, "the rest": 4}, "shares_within_0.3_eV_of_the_conduction_band_bottom_percent": {"Cr 3d": 53, "S 3p": 21, "Mn 3d": 11, "the rest": 15}, "shares_of_the_highest_filled_state_percent": {"S 3p": 74, "Mn 3d": 20, "Cr 3d": 3, "the rest": 3}, "shares_of_the_lowest_empty_state_percent": {"Cr 3d": 59, "S 3p": 13, "Mn 3d": 9, "the rest": 19}, "other_spins_edge_below_the_valence_band_top_eV": 0.14, "other_spins_edge_above_the_conduction_band_bottom_eV": 0.03, "top_and_bottom_have_opposite_spins": true}, "ground_state": {"method": "r²SCAN", "program": "our DFT code", "energy_above_hull_meV_per_atom": 1, "magnetic_order": "ferrimagnetic", "kind_of_order_is_decided_in_this_method": false}, "notes_on_the_results": {"notes": ["Energies are from the valence-band top, and states are counted down to −12 eV, or −17 for Zn 3d, Cr 3d and S 3p. A shell may have gaps between its marks, so its centre is a mean and needn't be a level. Weight in a distant band can pull a mark far out, and the centre too.", "The remaining notes are on the crystal's structure and ground state.", "The magnetic order is undecided, since the lowest states are too close to rank with confidence.", "The gap depends on the order: in r²SCAN and on the same k-points, another state, with opposed spins and no net moment, has a gap that is 0.24 eV wider.", "Without a U, the gap in r²SCAN of a compound with moments on an open d shell can be several times too narrow."]}, "run_times": {"this_property": ["Our DFT code, r²SCAN single point with density of states (28 atoms, 4×4×4 k-mesh, 9×9×9 k-mesh for the density of states, spin-polarised): 4.1 min on 16 vCPUs (AMD EPYC)."]}}